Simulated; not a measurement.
{"series": "Core levels after a step on hydroxylated wurtzite ZnO(0001), with 5.6 bridging OH per nm²: a precursor of Sn binds at O–H and loses NMe₂ as HNMe₂", "what_changes": "the rest of the precursor", "about": "These values are gathered from the members' own records, and the series may have further members that aren't given here. A pair of members is compared in the methods that have both. The methods disagree on it if two put it in opposite orders, each by more than any stated margin, and it's otherwise too close to tell if one is within that margin. Signs are counted likewise. A percentage is null where the mean size is within the margin. Agreement between methods doesn't show that they're right.", "quantities": [{"quantity": "Sn 3d5/2 binding energy from the clean face's vacuum level, in eV", "methods_and_checks": ["Plane-wave PAW DFT in VASP 6.6.1, as the difference of total energies with and without a core hole, corrected on a surface for the hole's periodic images. Each functional takes the same structure, which r²SCAN+rVV10 in our DFT code relaxed, mostly from a learned potential's proposal. Each element's binding energies are tied to one measured line, so the functionals' agreement on their size shows little, and it's their changes between members that test them. The runs have a frozen core, and on our test molecules r²SCAN's 2p shifts of Al, Si, P and S were on average 6 to 7% larger than all-electron PySCF's, by up to 0.6 eV, and some metals' were off by as large a share or more. A small shift whose initial- and final-state parts nearly cancel can be off by a larger one. A member with unlike atoms of an element gives the sort that its note names. Unless the quantity names an element, that atom can be of another element from one member to the next, as the one that binds comes first. Outside metals each face has its own zero, its vacuum level, so a change of binding energy between faces includes that of their potentials, and spectra wouldn't show it as it stands. Members can differ in their site and coverage, and their own records have the known errors."], "members": [{"member": "Sn(iPr)(NMe₂)₃", "note": "3d5/2 of Sn in C7H19N2Sn, bonded to 2 N and C, and to 2 O of the surface; its own record has a doubt; its sort is unchecked against measurements", "r²SCAN": 489.46, "HSE06": 489.55, "PBEsol": 489.29}, {"member": "Sn(tBu)(NMe₂)₃", "note": "3d5/2 of Sn in C8H21N2Sn, bonded to 2 N and C, and to 2 O of the surface; its own record has a doubt; its sort is unchecked against measurements", "r²SCAN": 489.22, "HSE06": 489.27, "PBEsol": 489.08}, {"member": "SnMe(NMe₂)₃", "note": "3d5/2 of Sn in C5H15N2Sn, bonded to C and 2 N, and to 2 O of the surface; its own record has a doubt; its sort is unchecked against measurements", "r²SCAN": 489.29, "HSE06": 489.35, "PBEsol": 489.14}], "agreement": {"margin": 0.1, "all methods": {"on_each_member's_sign": {"agree": 3, "disagree": 0}, "on_each_pair's_order": {"agree": 2, "disagree": 0, "too_close_to_tell": 1}}, "HSE06 against r²SCAN": {"on_each_member's_sign": {"agree": 3, "disagree": 0}, "on_each_pair's_order": {"agree": 2, "disagree": 0, "too_close_to_tell": 1}, "mean_difference": 0.0667, "mean_absolute_difference_as_percent_of_the_mean_size": 0.0, "mean_absolute_difference_in_changes_between_members_as_percent_of_their_mean_size": 16.7}, "PBEsol against r²SCAN": {"on_each_member's_sign": {"agree": 3, "disagree": 0}, "on_each_pair's_order": {"agree": 2, "disagree": 0, "too_close_to_tell": 1}, "mean_difference": -0.153, "mean_absolute_difference_as_percent_of_the_mean_size": 0.0, "mean_absolute_difference_in_changes_between_members_as_percent_of_their_mean_size": 12.5}}}, {"quantity": "N 1s binding energy from the clean face's vacuum level, in eV", "methods_and_checks": ["Plane-wave PAW DFT in VASP 6.6.1, as the difference of total energies with and without a core hole, corrected on a surface for the hole's periodic images. Each functional takes the same structure, which r²SCAN+rVV10 in our DFT code relaxed, mostly from a learned potential's proposal. Each element's binding energies are tied to one measured line, so the functionals' agreement on their size shows little, and it's their changes between members that test them. The runs have a frozen core, and on our test molecules r²SCAN's 2p shifts of Al, Si, P and S were on average 6 to 7% larger than all-electron PySCF's, by up to 0.6 eV, and some metals' were off by as large a share or more. A small shift whose initial- and final-state parts nearly cancel can be off by a larger one. A member with unlike atoms of an element gives the sort that its note names. Unless the quantity names an element, that atom can be of another element from one member to the next, as the one that binds comes first. Outside metals each face has its own zero, its vacuum level, so a change of binding energy between faces includes that of their potentials, and spectra wouldn't show it as it stands. Members can differ in their site and coverage, and their own records have the known errors."], "members": [{"member": "Sn(iPr)(NMe₂)₃", "note": "1s of N in C7H19N2Sn, bonded to 2 C and Sn, and to Zn of the surface; its own record has a doubt; its sort is unchecked against measurements", "r²SCAN": 401.42, "HSE06": 401.45, "PBEsol": 401.59}, {"member": "Sn(tBu)(NMe₂)₃", "note": "1s of N in C8H21N2Sn, bonded to 2 C and Sn, and to Zn of the surface; its own record has a doubt; its sort is unchecked against measurements", "r²SCAN": 401.48, "HSE06": 401.49, "PBEsol": 401.67}, {"member": "SnMe(NMe₂)₃", "note": "1s of N in C5H15N2Sn, bonded to 2 C and Sn, and to Zn of the surface; its own record has a doubt; its sort is unchecked against measurements", "r²SCAN": 401.58, "HSE06": 401.6, "PBEsol": 401.76}], "agreement": {"margin": 0.1, "all methods": {"on_each_member's_sign": {"agree": 3, "disagree": 0}, "on_each_pair's_order": {"agree": 1, "disagree": 0, "too_close_to_tell": 2}}, "HSE06 against r²SCAN": {"on_each_member's_sign": {"agree": 3, "disagree": 0}, "on_each_pair's_order": {"agree": 1, "disagree": 0, "too_close_to_tell": 2}, "mean_difference": 0.02, "mean_absolute_difference_as_percent_of_the_mean_size": 0.0, "mean_absolute_difference_in_changes_between_members_as_percent_of_their_mean_size": 12.5}, "PBEsol against r²SCAN": {"on_each_member's_sign": {"agree": 3, "disagree": 0}, "on_each_pair's_order": {"agree": 1, "disagree": 0, "too_close_to_tell": 2}, "mean_difference": 0.18, "mean_absolute_difference_as_percent_of_the_mean_size": 0.0, "mean_absolute_difference_in_changes_between_members_as_percent_of_their_mean_size": 12.5}}}, {"quantity": "C 1s binding energy from the clean face's vacuum level, in eV", "methods_and_checks": ["Plane-wave PAW DFT in VASP 6.6.1, as the difference of total energies with and without a core hole, corrected on a surface for the hole's periodic images. Each functional takes the same structure, which r²SCAN+rVV10 in our DFT code relaxed, mostly from a learned potential's proposal. Each element's binding energies are tied to one measured line, so the functionals' agreement on their size shows little, and it's their changes between members that test them. The runs have a frozen core, and on our test molecules r²SCAN's 2p shifts of Al, Si, P and S were on average 6 to 7% larger than all-electron PySCF's, by up to 0.6 eV, and some metals' were off by as large a share or more. A small shift whose initial- and final-state parts nearly cancel can be off by a larger one. A member with unlike atoms of an element gives the sort that its note names. Unless the quantity names an element, that atom can be of another element from one member to the next, as the one that binds comes first. Outside metals each face has its own zero, its vacuum level, so a change of binding energy between faces includes that of their potentials, and spectra wouldn't show it as it stands. Members can differ in their site and coverage, and their own records have the known errors."], "members": [{"member": "Sn(iPr)(NMe₂)₃", "note": "1s of C in C7H19N2Sn, bonded to 3 H and N; its own record has a doubt; its sort is unchecked against measurements", "r²SCAN": 288.91, "HSE06": 288.95, "PBEsol": 288.84}, {"member": "Sn(tBu)(NMe₂)₃", "note": "1s of C in C8H21N2Sn, bonded to 3 H and N; its own record has a doubt; its sort is unchecked against measurements", "r²SCAN": 288.54, "HSE06": 288.54, "PBEsol": 288.52}, {"member": "SnMe(NMe₂)₃", "note": "1s of C in C5H15N2Sn, bonded to 3 H and N; its own record has a doubt; its sort is unchecked against measurements", "r²SCAN": 289.02, "HSE06": 289.04, "PBEsol": 289.01}], "agreement": {"margin": 0.1, "all methods": {"on_each_member's_sign": {"agree": 3, "disagree": 0}, "on_each_pair's_order": {"agree": 2, "disagree": 0, "too_close_to_tell": 1}}, "HSE06 against r²SCAN": {"on_each_member's_sign": {"agree": 3, "disagree": 0}, "on_each_pair's_order": {"agree": 2, "disagree": 0, "too_close_to_tell": 1}, "mean_difference": 0.02, "mean_absolute_difference_as_percent_of_the_mean_size": 0.0, "mean_absolute_difference_in_changes_between_members_as_percent_of_their_mean_size": 8.3}, "PBEsol against r²SCAN": {"on_each_member's_sign": {"agree": 3, "disagree": 0}, "on_each_pair's_order": {"agree": 3, "disagree": 0}, "mean_difference": -0.0333, "mean_absolute_difference_as_percent_of_the_mean_size": 0.0, "mean_absolute_difference_in_changes_between_members_as_percent_of_their_mean_size": 12.5}}}, {"quantity": "shift from the substrate's own line, of a surface atom that the species has changed, in eV", "methods_and_checks": ["Plane-wave PAW DFT in VASP 6.6.1, as the difference of total energies with and without a core hole, corrected on a surface for the hole's periodic images. Each functional takes the same structure, which r²SCAN+rVV10 in our DFT code relaxed, mostly from a learned potential's proposal. Each element's binding energies are tied to one measured line, so the functionals' agreement on their size shows little, and it's their changes between members that test them. The runs have a frozen core, and on our test molecules r²SCAN's 2p shifts of Al, Si, P and S were on average 6 to 7% larger than all-electron PySCF's, by up to 0.6 eV, and some metals' were off by as large a share or more. A small shift whose initial- and final-state parts nearly cancel can be off by a larger one. A member with unlike atoms of an element gives the sort that its note names. Unless the quantity names an element, that atom can be of another element from one member to the next, as the one that binds comes first. Outside metals each face has its own zero, its vacuum level, so a change of binding energy between faces includes that of their potentials, and spectra wouldn't show it as it stands. Members can differ in their site and coverage, and their own records have the known errors."], "members": [{"member": "Sn(iPr)(NMe₂)₃", "note": "1s of surface O bonded to 2 Zn, and to Sn of the species; its own record has a doubt; its sort is unchecked against measurements. Its polar slab has a field that, by a PBEsol test of one ending, lowers the top's lines against the substrate's own by roughly 0.2 eV, which can be most of a shift.", "r²SCAN": -1.0, "HSE06": -0.94, "PBEsol": -1.02}, {"member": "Sn(tBu)(NMe₂)₃", "note": "1s of surface O bonded to Zn, and to Sn of the species; its own record has a doubt; its sort is unchecked against measurements. Its polar slab has a field that, by a PBEsol test of one ending, lowers the top's lines against the substrate's own by roughly 0.2 eV, which can be most of a shift.", "r²SCAN": -1.23, "HSE06": -1.21, "PBEsol": -1.24}, {"member": "SnMe(NMe₂)₃", "note": "1s of surface O bonded to Zn, and to Sn of the species; its own record has a doubt; its sort is unchecked against measurements. Its polar slab has a field that, by a PBEsol test of one ending, lowers the top's lines against the substrate's own by roughly 0.2 eV, which can be most of a shift.", "r²SCAN": -0.97, "HSE06": -0.92, "PBEsol": -1.0}], "agreement": {"margin": 0.1, "all methods": {"on_each_member's_sign": {"agree": 3, "disagree": 0}, "on_each_pair's_order": {"agree": 2, "disagree": 0, "too_close_to_tell": 1}}, "HSE06 against r²SCAN": {"on_each_member's_sign": {"agree": 3, "disagree": 0}, "on_each_pair's_order": {"agree": 2, "disagree": 0, "too_close_to_tell": 1}, "mean_difference": 0.0433, "mean_absolute_difference_as_percent_of_the_mean_size": 4.1, "mean_absolute_difference_in_changes_between_members_as_percent_of_their_mean_size": 15.4}, "PBEsol against r²SCAN": {"on_each_member's_sign": {"agree": 3, "disagree": 0}, "on_each_pair's_order": {"agree": 2, "disagree": 0, "too_close_to_tell": 1}, "mean_difference": -0.02, "mean_absolute_difference_as_percent_of_the_mean_size": 1.9, "mean_absolute_difference_in_changes_between_members_as_percent_of_their_mean_size": 7.7}}}]}